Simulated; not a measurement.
{"property": "hyperfine couplings of a paramagnetic defect, as ESR and ENDOR would see them", "host": "germanium", "formula": "Ge", "defect": "Mn on a site of Ge", "symbol": "Mn_Ge", "charge": -1, "spin_S": "2", "method": "Every coupling is calculated by DFT, and not measured, in the plane-wave PAW program VASP 6.6.1 (a patched build), with the tensors as in Szász, Hornos, Marsman and Gali (Phys. Rev. B 88, 075202). Each is under its method's name: the screened hybrid HSE06; DD-PBE0, an unscreened hybrid with a share of 1/ε∞ = 0.065 of exact exchange (with ε∞ from HSE06 in our DFT code); the meta-GGA r²SCAN; or the GGA PBEsol. With less exact exchange a trapped carrier tends to spread further. The cell has 216 sites, on the measured lattice (at 298 K, doi:10.1107/S0021889875010965), with one mean-value k-point, a cutoff of 400 eV and the PAW files Ge_GW and Mn_pv. The starting structure and the spin came from an earlier search over sites, shapes and spins, in r²SCAN and HSE06 in our DFT code. HSE06 relaxed it at that spin, aiming at forces under 0.05 eV/Å. Each method was then made self-consistent at that one structure and spin, from HSE06's orbitals. To show the one k-point's error, which is probably smaller in the hybrids, PBEsol was also run on a 2×2×2 Monkhorst–Pack mesh. The contact term includes VASP's perturbative term for the core's polarisation at Mn, which VASP finds with a GGA's potential in every method. It leaves out the frozen core's polarisation at Ge. No quadrupole coupling is given for Ge, as the field gradient there depends too much on the PAW file or on spin–orbit coupling. No zero-field splitting is given, since this method can't give one for spins on heavier atoms or on separate anions. The calculation is scalar-relativistic, with no spin–orbit coupling, and so has no g shift and no orbital term. It has no vibrations either. Nuclear spins, moments and abundances are from EasySpin's table, after Stone (IAEA INDC(NDS)-0658 and 0650).", "lab_check": "For transition-metal guests' own nuclei, the method missed its check against 28 measured couplings: HSE06's median error in a coupling's size was 39%, with 8 within 30%. DD-PBE0's was 39%, r²SCAN's 51% and PBEsol's 48%. Even the 16 d³ and d⁵ ions of V to Fe, which have little orbital moment, were all too small in size in HSE06, by 30 to 57%. The 5 d⁷ and d⁸ ions of Co, Ni and Cu, whose orbital term is left out, were all too large, by 15 to 216%. For nuclei other than transition-metal guests' own, the method passed its check against 73 measured couplings of 45 centres: HSE06's median error in a coupling's size was 7%, with 65 within 30%. DD-PBE0's was 7%, r²SCAN's 10% and PBEsol's 19%. HSE06's median error in 16 measured quadrupole couplings' sizes was 8%, and 58 of 71 centres had the point group of their source's model. Signs weren't checked, and many of the measured values were read from abstracts or from others' tables. Another 8 measured centres have no finished calculation.", "known_error": "In tests in HSE06 on a few centres, the largest coupling of the atom with the most spin changed by up to 7% in a cell twice as large (5 centres, in SiC, AlN, Si₃N₄ and HfO₂), by up to 3% with a higher cutoff and finer grids (9 centres), and by under 1% when relaxed further (10). In the first two of those tests, weaker couplings changed by up to 11% and 6%. All of those were at the Γ point. For five more centres in smaller cells of InGaZnO₄, In₂O₃ and ZnO, three of them at a mean-value point, the higher cutoff and finer grids changed none by over 4%. In narrower gaps the spin reaches further, and the errors are larger: for Se⁺ in Si, in PBEsol, 512 sites on a mesh changed the nearest Si's coupling by about 20%, and a weaker one by over a factor of two. Each PAW file was tested on a few small radicals or free ions, against all-electron X2C in PySCF in the same functional, with the coupling's operator by our own code. Each isotope below has VASP's error in a for the worst test with s-like spin, and for the worst with pure p or d spin, whose a comes from polarisation alone, where there was such a test. Those errors are percentages of the all-electron HSE06 value, and a positive one lies on the side away from zero. With p or d spin, much of r²SCAN's and PBEsol's difference from HSE06 in a is this error in the core's treatment, so b and the atoms' spins compare the functionals more fairly. The field gradients weren't tested in that way. Quadrupole couplings of B, Zn, Ga, Ge and In may be somewhat off. Searching 47 defects again, with three times the random moves, found a state that was over 0.1 eV lower at 5 of their 154 stable charges (3%), all in oxides.", "definitions": "Couplings are for H = S·A·I, with the state's whole spin S, and include the sign of the isotope's magnetic moment. The isotropic part a is the contact term. The axial part b is half of the dipolar principal value of largest size, so an axial tensor has a + 2b along its axis and a − b across it. At g = 2, 28.0 MHz splits a line by 1 mT. Vzz is the electric field gradient's principal value of largest size, and η is |Vxx − Vyy|/|Vzz|. In the methods other than HSE06, b and Vzz are from the principal values whose axes lie nearest to HSE06's. An atom's spin is the net spin, in electrons, of all the space that is nearer to it than to any other atom, so a vacancy's is shared among its neighbours. The parts by angular momentum are those within its PAW sphere, which misses much of a diffuse orbital and can take in some of a neighbour's. Places are in Å from the defect's middle. They and the axes are in the Cartesian frame of the primitive cell below. A small v is a vacancy.", "notes": ["In PBEsol on the mesh a level is partly filled, or a filled one lies above an empty one, so there the state isn't a gapped ground state at this spin.", "Spin lies in the d shell of Mn. Except in high-spin d⁵ and octahedral d³, the missing orbital term can change its couplings by up to a factor of three, or even their sign."], "structure_in_HSE06": {"in_words": "One Mn lies on a 4-fold site of Ge, with 4 Ge at 2.46 to 2.50 Å.", "atoms_as_element_x_y_z_spin": ["Mn 0.00 0.00 0.00 4.48", "Ge -1.40 -1.41 1.45 -0.01", "Ge -1.41 1.49 -1.36 -0.05", "Ge 1.50 -1.40 -1.35 -0.05", "Ge 1.46 1.45 1.42 -0.19"]}, "spin_on_all_atoms_by_element": {"HSE06": {"Ge": -0.48, "Mn": 4.48}, "DD-PBE0": {"Ge": -0.14, "Mn": 4.13}, "r²SCAN": {"Ge": -0.25, "Mn": 4.25}, "PBEsol": {"Ge": 0.07, "Mn": 3.93}, "PBEsol on the mesh": {"Ge": 0.07, "Mn": 3.93}}, "isotopes": {"⁵⁵Mn": {"I": "5/2", "γ/2π_MHz/T": 10.529, "Q_barn": 0.33, "natural_abundance_percent": 100.0, "tests_on_radicals": {"with pure d spin": {"all_electron_a_in_HSE06_MHz": -291, "VASP's_error_percent": {"HSE06": -9, "r²SCAN": 13, "PBEsol": 0}}}}, "⁷³Ge": {"I": "9/2", "γ/2π_MHz/T": -1.49, "Q_barn": -0.19, "natural_abundance_percent": 7.73, "tests_on_radicals": {"with s-like spin": {"all_electron_a_in_HSE06_MHz": -209, "VASP's_error_percent": {"HSE06": 1, "r²SCAN": -2, "PBEsol": 1}}, "with pure p spin": {"all_electron_a_in_HSE06_MHz": -60.2, "VASP's_error_percent": {"HSE06": -3, "r²SCAN": -14, "PBEsol": 0}}, "VASP's_error_in_b_in_HSE06_percent": 1}}}, "about_the_shells": "No symmetry was imposed on the runs. The approximate point group has those of the crystal's operations that keep the nearby atoms within 0.07 Å (0.2 Å in a flexible network, if its bonds match), and the main spins and their couplings within 15%, in HSE06 or on a mesh if one was run. Spins and tensors are averaged over it, since the supercell and its k-point often have less symmetry than the defect. Where they split like nuclei by more than that, the group found is too low. A shell is the nuclei of one element that lie about as far from the defect's middle and whose principal values match within about 5% of the largest, by symmetry or by chance. Its values are their mean, and its place, neighbours and axis are those of one of them. Only the defect's own atoms, those with the most spin and the most strongly coupled are given, and none that lies nearly as close to the defect's image in the next cell. The values are for one frozen structure, whose spin can be gathered on fewer atoms than ESR finds. A real centre that hops or tunnels between like distortions shows their average, and one on another of the host's sites may differ.", "approximate_point_group": "Cs", "shells": [{"nucleus": "⁵⁵Mn", "count": 1, "role": "the defect's own and the one with the most spin in HSE06", "place_Å": "0.00 0.00 0.00", "neighbours": "4 Ge at 2.46 to 2.50 Å", "spin_on_each_atom": {"HSE06": 4.479, "DD-PBE0": 4.135, "r²SCAN": 4.253, "PBEsol": 3.929, "PBEsol on the mesh": 3.932}, "spin_in_its_sphere_in_HSE06": {"s": 0.042, "p": 0.049, "d": 4.081}, "isotropic_a_MHz": {"HSE06": -51.1, "DD-PBE0": -37.7, "r²SCAN": 10.3, "PBEsol": -33.4, "PBEsol on the mesh": -33.3}, "core's_part_of_a_in_HSE06_MHz": -265, "axial_b_MHz": {"HSE06": -8.68, "DD-PBE0": -8.11, "r²SCAN": -8.46, "PBEsol": -7.85}, "principal_values_in_HSE06_MHz": [-68.5, -44.3, -40.7], "axis_of_b_in_HSE06": "0.49 0.49 0.72", "quadrupole_coupling_eQVzz/h_MHz": {"HSE06": 47.9, "DD-PBE0": 41.8, "r²SCAN": 44.6, "PBEsol": 37.7, "PBEsol on the mesh": 28.3}, "η_in_HSE06": 0.16}, {"nucleus": "⁷³Ge", "count": 1, "place_Å": "1.46 1.45 1.42", "from_the_nearest_atom_with_the_most_spin_Å": 2.5, "neighbours": "3 Ge at 2.43 to 2.45 Å and 1 Mn at 2.50 Å", "spin_on_each_atom": {"HSE06": -0.191, "DD-PBE0": -0.121, "r²SCAN": -0.151, "PBEsol": -0.083, "PBEsol on the mesh": -0.062}, "spin_in_its_sphere_in_HSE06": {"s": -0.018, "p": -0.134, "d": 0.007}, "isotropic_a_MHz": {"HSE06": 13.0, "DD-PBE0": 9.49, "r²SCAN": 10.8, "PBEsol": 8.91, "PBEsol on the mesh": 6.61}, "axial_b_MHz": {"HSE06": 2.99, "DD-PBE0": 2.01, "r²SCAN": 2.42, "PBEsol": 1.51, "PBEsol on the mesh": 1.19}, "principal_values_in_HSE06_MHz": [19.0, 10.1, 10.0], "axis_of_b_in_HSE06": "0.55 0.55 0.62"}, {"nucleus": "⁷³Ge", "count": 2, "place_Å": "-1.41 1.49 -1.36", "from_the_nearest_atom_with_the_most_spin_Å": 2.46, "neighbours": "3 Ge at 2.42 to 2.46 Å and 1 Mn at 2.46 Å", "spin_on_each_atom": {"HSE06": -0.046, "DD-PBE0": -0.014, "r²SCAN": -0.03, "PBEsol": 0.005, "PBEsol on the mesh": -0.002}, "spin_in_its_sphere_in_HSE06": {"s": -0.009, "p": -0.054, "d": 0.007}, "isotropic_a_MHz": {"HSE06": 6.86, "DD-PBE0": 4.25, "r²SCAN": 5.16, "PBEsol": 4.04, "PBEsol on the mesh": 4.01}, "axial_b_MHz": {"HSE06": 0.84, "DD-PBE0": 0.5, "r²SCAN": 0.65, "PBEsol": 0.32, "PBEsol on the mesh": 0.37}, "principal_values_in_HSE06_MHz": [8.53, 6.06, 5.98], "axis_of_b_in_HSE06": "0.57 -0.43 0.70"}, {"nucleus": "⁷³Ge", "count": 2, "place_Å": "-0.02 2.86 -2.82", "from_the_nearest_atom_with_the_most_spin_Å": 4.01, "neighbours": "4 Ge at 2.43 to 2.46 Å", "spin_on_each_atom": {"HSE06": 0.01, "DD-PBE0": 0.014, "r²SCAN": 0.014, "PBEsol": 0.016, "PBEsol on the mesh": 0.012}, "spin_in_its_sphere_in_HSE06": {"s": 0.004, "p": 0.003}, "isotropic_a_MHz": {"HSE06": -3.93, "DD-PBE0": -5.01, "r²SCAN": -4.84, "PBEsol": -5.68, "PBEsol on the mesh": -4.12}, "axial_b_MHz": {"HSE06": -0.14, "DD-PBE0": -0.15, "r²SCAN": -0.17, "PBEsol": -0.15, "PBEsol on the mesh": -0.13}, "principal_values_in_HSE06_MHz": [-4.22, -3.84, -3.74], "axis_of_b_in_HSE06": "0.71 0.56 -0.43"}, {"nucleus": "⁷³Ge", "count": 1, "place_Å": "2.86 2.85 0.02", "from_the_nearest_atom_with_the_most_spin_Å": 4.04, "neighbours": "4 Ge at 2.43 to 2.45 Å", "spin_on_each_atom": {"HSE06": 0.003, "DD-PBE0": 0.008, "r²SCAN": 0.009, "PBEsol": 0.01, "PBEsol on the mesh": 0.008}, "spin_in_its_sphere_in_HSE06": {"s": 0.004, "p": 0.002, "d": -0.002}, "isotropic_a_MHz": {"HSE06": -3.67, "DD-PBE0": -4.49, "r²SCAN": -4.23, "PBEsol": -5.01, "PBEsol on the mesh": -3.68}, "axial_b_MHz": {"HSE06": -0.17, "DD-PBE0": -0.17, "r²SCAN": -0.2, "PBEsol": -0.16, "PBEsol on the mesh": -0.14}, "principal_values_in_HSE06_MHz": [-4.0, -3.62, -3.4], "axis_of_b_in_HSE06": "-0.32 -0.32 0.89"}, {"nucleus": "⁷³Ge", "count": 1, "place_Å": "-1.40 -1.41 1.45", "from_the_nearest_atom_with_the_most_spin_Å": 2.46, "neighbours": "3 Ge at 2.43 to 2.44 Å and 1 Mn at 2.46 Å", "spin_on_each_atom": {"HSE06": -0.014, "DD-PBE0": 0.004, "r²SCAN": -0.006, "PBEsol": 0.014, "PBEsol on the mesh": 0.003}, "spin_in_its_sphere_in_HSE06": {"s": -0.005, "p": -0.036, "d": 0.007}, "isotropic_a_MHz": {"HSE06": 3.23, "DD-PBE0": 1.11, "r²SCAN": 1.66, "PBEsol": 1.22, "PBEsol on the mesh": 3.16}, "axial_b_MHz": {"HSE06": 0.36, "DD-PBE0": 0.23, "r²SCAN": 0.33, "PBEsol": 0.15, "PBEsol on the mesh": 0.29}, "principal_values_in_HSE06_MHz": [3.94, 2.93, 2.81], "axis_of_b_in_HSE06": "-0.57 -0.57 0.58"}, {"nucleus": "⁷³Ge", "count": 2, "place_Å": "-2.83 -0.03 2.85", "from_the_nearest_atom_with_the_most_spin_Å": 4.02, "neighbours": "4 Ge at 2.43 to 2.46 Å", "spin_on_each_atom": {"HSE06": 0.01, "DD-PBE0": 0.014, "r²SCAN": 0.013, "PBEsol": 0.017, "PBEsol on the mesh": 0.012}, "spin_in_its_sphere_in_HSE06": {"s": 0.003, "p": 0.003}, "isotropic_a_MHz": {"HSE06": -3.18, "DD-PBE0": -3.94, "r²SCAN": -3.91, "PBEsol": -4.28, "PBEsol on the mesh": -4.15}, "axial_b_MHz": {"HSE06": -0.12, "DD-PBE0": -0.16, "r²SCAN": -0.16, "PBEsol": -0.18, "PBEsol on the mesh": -0.14}, "principal_values_in_HSE06_MHz": [-3.43, -3.1, -3.03], "axis_of_b_in_HSE06": "0.71 -0.57 -0.41"}, {"nucleus": "⁷³Ge", "count": 2, "place_Å": "-2.86 2.88 -0.01", "from_the_nearest_atom_with_the_most_spin_Å": 4.06, "neighbours": "4 Ge at 2.42 to 2.46 Å", "spin_on_each_atom": {"HSE06": 0.012, "DD-PBE0": 0.017, "r²SCAN": 0.016, "PBEsol": 0.019, "PBEsol on the mesh": 0.016}, "spin_in_its_sphere_in_HSE06": {"s": 0.003, "p": 0.005}, "isotropic_a_MHz": {"HSE06": -2.84, "DD-PBE0": -3.38, "r²SCAN": -3.48, "PBEsol": -3.67, "PBEsol on the mesh": -4.06}, "axial_b_MHz": {"HSE06": -0.21, "DD-PBE0": -0.25, "r²SCAN": -0.26, "PBEsol": -0.27, "PBEsol on the mesh": -0.2}, "principal_values_in_HSE06_MHz": [-3.25, -2.68, -2.58], "axis_of_b_in_HSE06": "0.63 -0.61 -0.48"}], "agreement_between_methods": {"about": "Each is against HSE06. The overlap is 1 − Σ|s − s′|/Σ(|s| + |s′|) over all atoms, and is 1 where their spins are the same. The counts and the mean are over the shells above that have a principal value of 5 MHz or more in HSE06, and the mean is of the changes' sizes, in the principal value whose axis lies nearest to that of HSE06's largest.", "DD-PBE0": {"overlap_of_the_atoms'_spins": 0.93, "shells_with_the_same_sign_of_a": "3 of 3", "same_strongest_shell": true, "mean_change_in_the_largest_principal_value_percent": 30}, "r²SCAN": {"overlap_of_the_atoms'_spins": 0.95, "shells_with_the_same_sign_of_a": "2 of 3", "same_strongest_shell": true, "mean_change_in_the_largest_principal_value_percent": 44}, "PBEsol": {"overlap_of_the_atoms'_spins": 0.89, "shells_with_the_same_sign_of_a": "3 of 3", "same_strongest_shell": true, "mean_change_in_the_largest_principal_value_percent": 37}}, "host_crystal": {"space_group": "Fd-3m", "primitive_cell_Å": ["0.0000 2.8289 -2.8289", "-2.8285 -2.8288 0.0000", "0.0000 2.8289 2.8289"], "supercell_matrix": [[3, 6, 3], [3, 0, 3], [3, 0, -3]], "nearest_image_Å": 17}, "run_times": ["a rough start in PBEsol or PBEsol+U, an HSE06 relaxation, and the couplings in HSE06 and then in the three other methods, and in PBEsol on a mesh, in VASP (216 atoms): 41,557 s on 32 vCPUs (Intel Xeon)."]}